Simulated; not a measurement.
{"step": "AlCl2* → AlCl* + Cl*", "face": "W(110)", "about": "Part of a network of reactions for the thermal atomic layer deposition of W on itself. The slab was cut from the crystal at rev-vdW-DF2's lattice (a = 3.172 Å), and is 6.7 Å thick, with its lowest 50% of atoms held. In rev-vdW-DF2's tests of this slab with Cl, CO and an adatom, a finer k-mesh than the energies' moved an energy of adsorption by up to 0.04 eV (2.1%), a wider cell (where the site was the same) by 0.010 eV (0.5%), and more held layers by 0.02 eV (0.8%), where the percentages are of those energies' mean size.", "method": "Plane-wave PAW DFT in our DFT code. rev-vdW-DF2 made the structures and vibrations, from starts that learned potentials proposed, and r²SCAN+rVV10, optB88-vdW and RPBE are single points on those structures. optB88-vdW is close kin to rev-vdW-DF2, so their agreement shows little, and RPBE has no dispersion, so it binds large fragments too weakly. A star marks what is adsorbed. Each fragment is alone in its cell on a clean face, where a film that grows is crowded and rough. Energies are electronic, with no zero-point energy unless they say so. The slab is W64, with its lowest 32 atoms held, in a cell of 1.14 nm² by 25 Å, with a dipole correction. Its k-mesh is 3×3 for structures and 3×3 for energies, which are extrapolated from a Gaussian smearing of 0.2 eV. Each energy had a search for lower electronic states. rev-vdW-DF2's also tested for a magnet, and the other methods have spin only where it found one. Wavenumbers are with the slab held still, so by the reduced mass the stretch of a bond to one of its atoms is too low, by up to about half where that atom is much the lighter. Reactants and products are each at their lowest found, and apart, from runs that aren't among those timed here. Atoms count as bonded within 1.22 times the sum of their covalent radii plus 0.1 Å, and hollows of different stacking aren't told apart.", "search": "The learned potential PET-MAD began 18 scans and 40 guesses with the bonds half made, and refined the lowest, which it also tried at 24 other places. Another learned potential climbed from 32 copies of the lowest tops. DFT tried 3 of the lowest paths, and a lower one may exist. Moves between sites and conformers are taken to be faster than the step. One calculator jumped between all these structures, which is the likely cause of any warning on its trajectory's energy.", "known_errors": ["Against 15 barriers of small molecules on Ru, Rh, Ir and NiAl, derived from measurements (three are those of functionals that match molecular beams, one of them RPBE), the mean absolute error was 0.41 eV (46% of the mean size) in rev-vdW-DF2, 0.50 (55%) in r²SCAN+rVV10, 0.35 (39%) in optB88-vdW and 0.16 (18%) in RPBE. On average rev-vdW-DF2 put the 7 from the gas 0.56 eV (77%) too low, the 5 splittings on the surface 0.29 eV (31%) too low and the 3 recombinations 0.28 eV (22%) too high. In rev-vdW-DF2, 29 differences between them of over 0.2 eV (0.87 on average) were 58% off, and 86% had the right sign. So rev-vdW-DF2 missed our pass mark (0.2 eV and 25%, with differences under 50% off and 85% right in sign). RPBE met it. Trends between faces are barely tested. No measured case had a halogen, a precursor or a large ligand, or was on Mo or a silicide.", "In all 26 whole reactions that were checked against tabulated enthalpies (of metal halides, carbonyls and RuO₄), all four methods put the way from the gaseous precursor to the film too far uphill, by a mean 1.6 to 1.9 eV a molecule (47% to 57% of the mean size). Their spread doesn't show this error, and how it's shared among the steps is unknown.", "A random 162 steps were searched again on PET-MAD alone, about three times as hard and from another seed. In rev-vdW-DF2 its top was over 0.1 eV lower (about 14% of a typical barrier) in 24, and that much higher in 11. Only 10 of the lower ones were converged saddles that lead to the products, and those were at most 0.5 eV lower.", "As a test of the program alone, VASP made r²SCAN+rVV10 single points on the same structures for 1099 steps of smaller fragments without spin. Its barriers differed from our DFT code's by a mean 0.004 eV (0.6% of their mean size), and by at most 0.03."], "outcome": "The top is a saddle that was converged on DFT's forces, with a negative curvature along its mode. DFT relaxations from its two sides gave the structures before and after it. Those could stop at 0.05 eV/Å, so either may be a shelf and no true minimum.", "top_above_the_reactants_eV": {"rev-vdW-DF2": 0.04, "r²SCAN+rVV10": 0.05, "optB88-vdW": 0.02, "RPBE": -0.21, "range": "0.26 eV, of values near zero (0.03 eV without RPBE)"}, "reaction_energy_eV": {"rev-vdW-DF2": -0.63, "r²SCAN+rVV10": -0.74, "optB88-vdW": -0.59, "RPBE": -0.81, "range": "0.22 eV, 32% of their mean size (0.15 eV without RPBE)", "signs": "agree"}, "rates": {"about": "By transition-state theory, at kT/h over the highest in free energy of the top and the two sides, with no tunnelling, diffusion or count of equivalent paths. Where two fragments meet, a constant is per site, and is to be multiplied by both coverages. The adsorbate's atoms vibrate harmonically on a rigid slab, with imaginary modes and those under 50 cm⁻¹ raised to that, which understates the entropy of what is loosely bound.", "°C": [200, 300, 400], "forward": {"rev-vdW-DF2_zero_point_change_to_the_top_eV": -0.01, "rev-vdW-DF2_prefactor_over_the_top_at_300_°C_per_s": "1.2e+13", "log10_rate_constant_per_s": {"rev-vdW-DF2": [12.8, 12.9, 12.9], "r²SCAN+rVV10": [12.7, 12.8, 12.9], "optB88-vdW": [13.0, 13.0, 13.0], "RPBE": [13.0, 13.1, 13.1], "range": [0.3, 0.3, 0.2], "range_without_RPBE": [0.3, 0.2, 0.1]}}, "backward": {"rev-vdW-DF2_zero_point_change_to_the_top_eV": -0.02, "rev-vdW-DF2_prefactor_over_the_top_at_300_°C_per_s": "6.8e+12", "log10_rate_constant_per_s": {"rev-vdW-DF2": [5.9, 7.1, 8.0], "r²SCAN+rVV10": [4.6, 6.0, 7.1], "optB88-vdW": [6.5, 7.6, 8.4], "RPBE": [4.2, 5.7, 6.9], "range": [2.3, 1.9, 1.5], "range_without_RPBE": [1.9, 1.6, 1.3]}}}, "in_rev-vdW-DF2": {"apart": {"AlCl2*": "Al to 3 W; Cl to 1 W (×2)", "AlCl*": "Al to 4 W", "Cl*": "Cl to 3 W"}, "along_the_path": {"before": {"eV_against_the_top_on_the_structures_mesh": -0.01, "parting_Al1–Cl3_Å": 2.38, "bonded": "Al to 4 W; Cl to 1 W"}, "top": {"eV_against_the_top_on_the_structures_mesh": 0.0, "parting_Al1–Cl3_Å": 2.55, "bonded": "Al to 4 W; Cl to 1 W"}, "after": {"eV_against_the_top_on_the_structures_mesh": -0.71, "parting_Al1–Cl3_Å": 3.88, "bonded": "Al to 4 W; Cl to 3 W"}}, "at_the_top": {"bonds_to_the_slab_Å": {"Al1–W(s)": [2.69, 2.69, 2.82, 3.21], "Cl3–W(s)": [2.48]}, "own_bonds_Å": {"Al1–Cl2": 2.11, "Al1–Cl3": 2.55}, "bader_charge_e": 0.08, "bader_charges_e": {"Al1": 1.54, "Cl2": -0.79, "Cl3": -0.67}, "work_function_eV": {"clean": 5.02, "with_it": 5.48}, "d_band_centre_of_the_bonded_atoms_when_clean_eV": 0.0, "largest_move_of_a_slab_atom_Å": 0.11, "wavenumbers_cm-1": "69i 40 62 77 96 126 182 259 538", "structure_Å": "Al1 0.00 0.00 2.11; Cl2 -0.56 0.40 4.10; Cl3 2.05 -1.45 2.54; W(s) -1.14 -1.19 -0.02; W(s) -2.01 1.42 0.04; W(s) 1.62 -1.15 0.11; W(s) 0.75 1.48 -0.02"}}, "notes": ["In RPBE the top lies below the reactants or the products, so the barrier is only the rise to the higher of those."], "doubts": ["Some of these results are doubtful; see the notes after them."], "notes_on_the_results": {"doubts": ["AlCl2* has a pose 0.23 eV lower in rev-vdW-DF2 that counts as broken, though its Al–Cl distance is only 3.06 Å, so its energy depends on where a bond is taken to end."]}, "run_times": ["a search for a fragment's poses with the learned potential PET-MAD (67 atoms): 186 s on 16 vCPUs (AMD EPYC).", "a search for a step's saddles with the learned potential PET-MAD (67 atoms): 544 s on 16 vCPUs (Intel Xeon).", "rev-vdW-DF2 search for a saddle and its ends in our DFT code, with the learned potential PET-MAD choosing the steps, 2 runs (67 atoms): 1,589 to 1,909 s each on 16 vCPUs (AMD EPYC).", "rev-vdW-DF2 relaxation of a slab in our DFT code (64 atoms): 78 s on 16 vCPUs (Intel Xeon).", "rev-vdW-DF2 single point on a slab in our DFT code, with a search for lower electronic states, 3 runs (64 to 67 atoms): 122 to 961 s each on 16 vCPUs (AMD EPYC, Intel Xeon).", "r²SCAN+rVV10 single point on a slab in our DFT code, with a search for lower electronic states, 2 runs (64 to 67 atoms): 151 to 702 s each on 16 vCPUs (AMD EPYC, Intel Xeon).", "optB88-vdW single point on a slab in our DFT code, with a search for lower electronic states, 2 runs (64 to 67 atoms): 45 to 351 s each on 16 vCPUs (AMD EPYC, Intel Xeon).", "RPBE single point on a slab in our DFT code, with a search for lower electronic states, 2 runs (64 to 67 atoms): 29 to 202 s each on 16 vCPUs (AMD EPYC, Intel Xeon).", "searches for saddles and their ends with a learned potential, and not DFT (67 atoms): 14 s on one shared H100.", "rev-vdW-DF2 force constants of an adsorbate by finite differences in our DFT code (67 atoms): 995 s on 16 vCPUs (Intel Xeon)."]}